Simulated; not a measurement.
{"material": "amorphous SiO₂/largely crystalline HfO₂ with an oxide layer of 75% Ti and 25% Lu", "family": "dipole layers between amorphous silica and largely crystalline hafnia", "design": {"dopant": "Ti", "codopant": "Lu", "share": 25}, "added_cations_1e14_per_cm2": {"Lu": 1.81, "Ti": 5.44}, "method": "Learned potentials made this structure. NEP89 quenched the two films, and PET-MAD relaxed them, and then, with every mass set to 25 u, melted the middle of the stack at 5000 K, held it at 3200 K for 4.5 ps, cooled it to 1400 K in 9 ps and then to 100 K, and relaxed it. r²SCAN at 500 eV (PAW, Γ point, dipole correction) then relaxed it for up to 12 steps, towards 0.12 eV/Å. Atoms tagged 0 stayed where the potentials put them, and those tagged 2 moved as one body. The undoped stacks' and crystalline oxides' values were calculated beforehand in the DFT code, with the same PAW files. A threshold shift is the vacuum step of a blank, which is the same stack with a layer of HfO₂, less this stack's.", "check_against_measurements": "This method missed its check: for six elements, differences between mean shifts were 0.32 V off, where 0.25 was allowed and predicting no change gives 0.44. That supports a large change's direction, and not its size. The other quantities are unchecked. No measured shift was compared for Lu. Measured with Ti alone, in other stacks: about +0.25 V for 1 nm of its oxide (Maeng et al., Applied Physics Letters 96, 082905, 2010).", "limits": "There is no silicon channel, gate metal or fixed charge, and the layer was put at the interface by hand. The potentials have no explicit long-range electrostatics. PET-MAD's energies favour large dipoles more than r²SCAN's do, so it probably exaggerates differences between layers. The slab's free faces can set its gap. The melt's height is fixed by an assumed volume for each oxide, which the added thickness mostly repeats.", "note": "This is one small glass. Its step scatters from glass to glass by 0.6 to 1.2 V, depending on the layer, so only the mean of many is a prediction. A state's shares are as the DFT code divides it among the atoms, and another division would give other shares.", "zero_of_the_shifts": "The blank only adds HfO₂ to HfO₂, which should shift nothing, yet its vacuum step lies 0.26 ± 0.05 V from that of the stack with no layer, for an unknown cause. So the zero of these shifts is unsure by about that much, and those from the blank were mostly more negative than the measured ones. This layer's mean shift is negative from the blank and positive from the stack with no layer, so the calculation doesn't show which way it moves a threshold.", "threshold_shift_of_all_cells_V": {"mean": -0.099, "standard_error": 0.064, "cells": 126, "mean_from_the_stack_with_no_layer": 0.167}, "r2SCAN": {"vacuum_step_hafnia_less_silica_eV": -1.621, "slab_gap_eV": 3.158, "highest_filled_state_shares": {"O": 0.91, "Si": 0.02, "Hf": 0.01, "Ti": 0.01, "Lu": 0.05}, "lowest_empty_state_shares": {"O": 0.22, "Si": 0.0, "Hf": 0.04, "Ti": 0.73, "Lu": 0.0}, "threshold_shift_V": 0.355, "largest_force_left_eV_per_angstrom": 0.088, "dopants": {"Lu": {"effective_coordination_number": 4.85, "oxygen_bond_angstrom": 2.176, "share_of_its_oxygens_on_Si": 0.44, "share_of_its_oxygens_on_Hf": 0.67}, "Ti": {"effective_coordination_number": 4.68, "oxygen_bond_angstrom": 1.88, "share_of_its_oxygens_on_Si": 0.32, "share_of_its_oxygens_on_Hf": 0.55}}, "Si_O_Si_bridges": 38, "oxygens_on_one_Si": 20, "O_O_bonds": 0}, "structure_from_the_learned_potentials": {"cell_angstrom": [10.5, 10.5, 29.0], "elements": "O O Si O O O O O O Si Si O Si Si Si O O O Si O O O Si O O O Si Si O O Si O O O Si O Si O O Si O O O O O Si O Si O Si Si O O Si Si Si O O O O O Si O O O O Si Si O O O O Hf O O Hf Hf O O Hf O O O Hf O O O O O O O O O Hf O O O Hf Hf O O Hf O Hf O O Hf O Hf O Hf O O O Hf O Hf Hf O O O O O Hf Hf O Hf Hf Hf Hf O O O O O O Hf O O O O Hf O O O Ti O Ti Ti O O Ti O Lu O O O O Ti O O Lu O O O Ti O", "tags": "01111011100000101111101111100001011011100010001001100011011011101101010121122121111122211211222211222111122221212111122222112112111111221122222211111111111111111111111", "positions_angstrom": [[4.499, 5.243, 8.106], [1.741, 3.262, 10.056], [6.149, 2.483, 10.852], [7.752, 7.215, 17.837], [3.5, 6.53, 14.265], [5.368, 9.921, 7.936], [6.076, 5.585, 12.665], [9.313, 0.102, 10.241], [0.249, 5.601, 10.294], [0.792, 3.009, 8.757], [7.914, 2.068, 6.482], [8.447, 5.785, 8.615], [2.76, 0.124, 5.742], [0.438, 2.083, 5.972], [9.281, 6.315, 9.938], [2.792, 8.955, 5.328], [7.488, 4.637, 17.915], [9.526, 7.921, 9.681], [9.733, 1.997, 17.242], [8.195, 6.139, 11.131], [1.14, 9.202, 10.473], [0.823, 3.657, 5.587], [6.645, 6.554, 11.507], [9.704, 8.773, 12.139], [6.809, 8.915, 15.801], [9.927, 1.748, 12.128], [2.126, 10.424, 13.754], [3.788, 9.513, 8.129], [1.086, 4.467, 8.038], [6.609, 2.054, 5.477], [2.963, 7.455, 6.159], [5.651, 6.342, 10.209], [4.731, 3.863, 5.852], [5.839, 1.154, 9.935], [4.646, 5.165, 9.731], [4.02, 1.155, 5.323], [1.655, 4.779, 10.744], [3.303, 8.069, 11.828], [4.864, 8.551, 14.133], [8.201, 5.135, 7.158], [9.337, 1.757, 5.729], [6.716, 5.608, 6.589], [8.157, 7.703, 14.099], [8.079, 3.522, 7.186], [2.84, 0.066, 7.361], [6.01, 0.874, 8.352], [5.366, 3.748, 10.193], [5.057, 2.26, 6.01], [9.622, 5.495, 6.388], [9.218, 1.704, 10.653], [3.504, 7.934, 13.435], [3.342, 8.028, 7.636], [1.396, 0.926, 5.282], [5.08, 5.308, 6.577], [2.642, 9.382, 11.042], [8.869, 4.758, 16.99], [7.493, 1.018, 7.673], [2.382, 8.868, 14.075], [5.714, 2.384, 12.432], [1.676, 6.366, 6.176], [3.132, 5.387, 10.34], [5.02, 8.657, 19.167], [9.899, 2.634, 9.524], [4.261, 6.503, 5.779], [3.544, 9.647, 9.737], [8.753, 5.677, 15.687], [0.707, 5.04, 6.525], [10.024, 9.161, 10.605], [0.707, 1.94, 7.554], [7.774, 2.429, 10.835], [5.08, 1.998, 7.622], [5.85, 3.378, 15.542], [9.131, 4.677, 22.18], [5.493, 10.039, 19.908], [7.711, 9.895, 17.972], [3.879, 2.09, 23.285], [7.379, 2.091, 23.287], [9.541, 8.259, 16.388], [5.628, 6.039, 23.66], [4.438, 7.524, 16.188], [3.479, 8.036, 19.438], [5.817, 7.377, 19.71], [9.118, 7.346, 19.926], [6.772, 9.096, 13.654], [0.375, 8.813, 21.903], [9.132, 3.235, 23.709], [3.879, 8.813, 21.9], [4.862, 8.894, 17.58], [2.878, 0.836, 14.796], [3.883, 6.091, 21.701], [9.098, 4.822, 20.102], [8.463, 10.25, 14.166], [7.373, 8.812, 21.902], [9.124, 9.925, 22.187], [7.377, 6.093, 21.701], [9.125, 0.791, 23.659], [0.401, 10.078, 18.193], [0.222, 5.992, 19.641], [5.627, 9.929, 22.19], [7.384, 3.562, 21.893], [2.128, 3.232, 23.703], [0.568, 1.072, 19.61], [5.812, 2.12, 19.498], [0.636, 6.875, 16.252], [9.141, 3.279, 16.511], [0.38, 6.093, 21.7], [5.632, 4.679, 22.178], [5.628, 0.794, 23.666], [0.376, 7.336, 23.29], [9.102, 10.162, 20.088], [3.878, 7.337, 23.29], [6.851, 1.532, 17.281], [9.123, 8.481, 23.714], [5.644, 4.853, 19.915], [2.217, 9.182, 18.211], [2.134, 5.25, 19.939], [7.463, 6.064, 19.545], [0.378, 2.09, 23.283], [2.127, 6.037, 23.656], [3.882, 3.561, 21.891], [2.127, 0.79, 23.656], [0.375, 0.842, 21.7], [4.213, 6.042, 17.53], [5.904, 3.24, 17.682], [7.374, 7.337, 23.291], [3.222, 3.651, 14.663], [7.407, 0.805, 19.376], [2.127, 9.924, 22.184], [9.311, 8.703, 18.452], [3.986, 5.971, 19.5], [9.314, 0.815, 16.22], [3.972, 2.924, 17.878], [2.135, 10.216, 20.084], [0.756, 7.588, 18.466], [3.885, 0.842, 21.702], [2.127, 8.48, 23.712], [3.764, 1.444, 19.516], [0.797, 2.112, 17.583], [7.375, 0.843, 21.703], [0.38, 3.562, 21.889], [5.624, 8.484, 23.718], [2.131, 4.676, 22.178], [9.128, 6.039, 23.658], [5.63, 3.237, 23.704], [8.145, 2.406, 14.071], [6.406, 2.231, 14.146], [3.132, 0.471, 17.849], [7.718, 7.203, 15.947], [9.771, 1.475, 13.901], [2.588, 0.079, 12.17], [10.15, 5.42, 17.747], [7.544, 0.108, 16.141], [0.622, 2.583, 14.525], [4.991, 4.988, 14.27], [0.48, 10.419, 13.961], [2.085, 2.316, 19.939], [6.189, 0.553, 14.721], [2.406, 7.946, 16.558], [1.588, 4.138, 14.128], [6.029, 6.384, 15.612], [6.595, 8.142, 11.931], [2.588, 2.16, 16.332], [1.185, 5.104, 15.577], [9.134, 1.864, 18.796], [0.371, 7.369, 14.36], [9.807, 8.71, 13.921], [1.577, 4.658, 12.358]]}, "structure_after_r2SCAN": {"cell_angstrom": [10.5, 10.5, 29.0], "elements": "O O Si O O O O O O Si Si O Si Si Si O O O Si O O O Si O O O Si Si O O Si O O O Si O Si O O Si O O O O O Si O Si O Si Si O O Si Si Si O O O O O Si O O O O Si Si O O O O Hf O O Hf Hf O O Hf O O O Hf O O O O O O O O O Hf O O O Hf Hf O O Hf O Hf O O Hf O Hf O Hf O O O Hf O Hf Hf O O O O O Hf Hf O Hf Hf Hf Hf O O O O O O Hf O O O O Hf O O O Ti O Ti Ti O O Ti O Lu O O O O Ti O O Lu O O O Ti O", "tags": "01111011100000101111101111100001011011100010001001100011011011101101010121122121111122211211222211222111122221212111122222112112111111221122222211111111111111111111111", "positions_angstrom": [[4.499, 5.243, 8.106], [1.758, 3.271, 10.035], [6.139, 2.522, 10.818], [7.776, 7.165, 17.573], [3.482, 6.468, 14.067], [5.368, 9.921, 7.936], [6.067, 5.675, 12.532], [9.23, 0.131, 10.099], [0.277, 5.658, 10.232], [0.792, 3.009, 8.757], [7.914, 2.068, 6.482], [8.447, 5.785, 8.615], [2.76, 0.124, 5.742], [0.438, 2.083, 5.972], [9.301, 6.35, 9.893], [2.792, 8.955, 5.328], [7.513, 4.591, 17.661], [9.506, 7.945, 9.577], [9.734, 1.957, 17.047], [8.231, 6.189, 11.098], [1.085, 9.3, 10.285], [0.823, 3.657, 5.587], [6.671, 6.617, 11.377], [9.696, 8.847, 12.014], [6.73, 8.842, 15.586], [9.906, 1.651, 12.058], [2.077, 10.345, 13.675], [3.788, 9.513, 8.129], [1.086, 4.467, 8.038], [6.609, 2.054, 5.477], [2.963, 7.455, 6.159], [5.682, 6.386, 10.089], [4.731, 3.863, 5.852], [5.83, 1.168, 9.939], [4.661, 5.194, 9.707], [4.02, 1.155, 5.323], [1.662, 4.811, 10.669], [3.147, 8.019, 11.654], [4.826, 8.499, 13.867], [8.201, 5.135, 7.158], [9.337, 1.757, 5.729], [6.716, 5.608, 6.589], [8.104, 7.67, 13.863], [8.079, 3.522, 7.186], [2.84, 0.066, 7.361], [6.01, 0.874, 8.352], [5.38, 3.783, 10.154], [5.057, 2.26, 6.01], [9.622, 5.495, 6.388], [9.186, 1.705, 10.597], [3.443, 7.866, 13.234], [3.342, 8.028, 7.636], [1.396, 0.926, 5.282], [5.08, 5.308, 6.577], [2.554, 9.394, 10.936], [8.865, 4.722, 16.71], [7.493, 1.018, 7.673], [2.354, 8.785, 13.946], [5.666, 2.504, 12.398], [1.676, 6.366, 6.176], [3.155, 5.404, 10.327], [5.014, 8.553, 18.941], [9.892, 2.672, 9.519], [4.261, 6.503, 5.779], [3.545, 9.698, 9.72], [8.694, 5.593, 15.388], [0.707, 5.04, 6.525], [9.976, 9.214, 10.468], [0.707, 1.94, 7.554], [7.759, 2.448, 10.824], [5.08, 1.998, 7.622], [5.812, 3.376, 15.432], [9.16, 4.573, 21.904], [5.52, 9.922, 19.674], [7.725, 9.816, 17.72], [3.909, 1.986, 23.009], [7.409, 1.987, 23.011], [9.56, 8.198, 16.09], [5.658, 5.936, 23.384], [4.475, 7.518, 15.927], [3.481, 7.924, 19.21], [5.829, 7.272, 19.447], [9.15, 7.272, 19.661], [6.725, 9.104, 13.453], [0.405, 8.71, 21.628], [9.162, 3.131, 23.433], [3.908, 8.709, 21.625], [4.799, 8.868, 17.373], [2.862, 0.729, 14.712], [3.913, 5.987, 21.426], [9.134, 4.742, 19.824], [8.416, 10.208, 14.047], [7.403, 8.708, 21.626], [9.153, 9.822, 21.911], [7.407, 5.989, 21.426], [9.154, 0.687, 23.384], [0.442, 10.003, 17.902], [0.25, 5.914, 19.362], [5.656, 9.825, 21.914], [7.413, 3.459, 21.618], [2.158, 3.128, 23.427], [0.599, 0.978, 19.346], [5.837, 2.018, 19.297], [0.684, 6.82, 15.994], [9.19, 3.239, 16.297], [0.409, 5.99, 21.424], [5.661, 4.575, 21.902], [5.658, 0.69, 23.39], [0.406, 7.232, 23.014], [9.14, 10.06, 19.81], [3.907, 7.233, 23.014], [6.86, 1.496, 17.07], [9.153, 8.377, 23.438], [5.672, 4.731, 19.579], [2.265, 9.117, 17.953], [2.151, 5.156, 19.66], [7.503, 6.006, 19.267], [0.407, 1.986, 23.008], [2.157, 5.933, 23.38], [3.911, 3.457, 21.616], [2.157, 0.687, 23.381], [0.405, 0.738, 21.424], [4.228, 6.0, 17.255], [5.9, 3.224, 17.569], [7.404, 7.233, 23.015], [3.205, 3.545, 14.445], [7.421, 0.714, 19.133], [2.157, 9.82, 21.909], [9.352, 8.632, 18.184], [3.994, 5.865, 19.203], [9.308, 0.776, 16.032], [3.963, 2.926, 17.746], [2.158, 10.114, 19.825], [0.786, 7.53, 18.214], [3.915, 0.738, 21.427], [2.157, 8.376, 23.437], [3.776, 1.388, 19.304], [0.796, 2.068, 17.402], [7.404, 0.739, 21.427], [0.409, 3.458, 21.614], [5.654, 8.38, 23.443], [2.161, 4.572, 21.902], [9.157, 5.935, 23.382], [5.66, 3.133, 23.429], [8.121, 2.347, 13.983], [6.383, 2.209, 14.081], [3.127, 0.458, 17.636], [7.686, 7.132, 15.676], [9.736, 1.382, 13.836], [2.504, 0.051, 12.096], [10.119, 5.436, 17.461], [7.518, 0.053, 15.939], [0.616, 2.494, 14.422], [4.954, 4.913, 14.042], [0.444, 10.329, 13.927], [2.092, 2.221, 19.753], [6.126, 0.5, 14.55], [2.437, 7.876, 16.324], [1.559, 4.046, 13.982], [6.012, 6.326, 15.361], [6.61, 8.221, 11.707], [2.596, 2.142, 16.174], [1.244, 5.024, 15.454], [9.135, 1.793, 18.589], [0.356, 7.243, 14.092], [9.783, 8.619, 13.793], [1.547, 4.683, 12.275]]}, "run_times": ["melt and quench of 2 cells with the learned potential PET-MAD, 64 runs (167 atoms): 2,076 to 5,847 s each on 4 vCPUs (AMD EPYC, Intel Xeon).", "r²SCAN relaxation, 128 runs (167 atoms): 122 to 1,165 s each on 16 vCPUs (AMD EPYC, Intel Xeon).", "HSE06 single point, 4 runs (167 atoms): 754 to 1,381 s each on 16 vCPUs (Intel Xeon)."]}